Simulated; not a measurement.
{"subject": "A step of wet etching: the Si–O bond of Si(OSiH₃)(CH₃)₂–OSiH₃, attacked in water by OH⁻ with N(CH₃)₄⁺, with 3 further water molecules", "context": "The cluster is a free molecule that stands for one site of a low-k organosilicate, with no lattice to hold it. The etchant is met in concentrated TMAH. Clusters and etchants are crossed systematically, so this needn't be a workable etch, and one step's rate isn't a film's etch rate.", "cluster_smiles": "C[Si:1](C)(O[SiH3])[O:2][SiH3]", "etchant_smiles": "[OH-:3].C[N+](C)(C)C", "numbered_atoms": "1 is the centre, 2 leaves it, and 3 or an atom like it attacks. Protons on N, O, S and halogens are free to move, so the names are of the starting forms.", "total_charge": 0, "method": {"search": "A learned potential (OrbMol-v2), with a correction for the solvent that we fitted to DFT, searched at random for the complexes, intermediates and saddles, with protons passing directly or by way of the other molecules. It kept only paths on which the named etchant breaks the named bond, though a water may bind the centre too, and which leave the cluster's other bonds whole. So an attack by another of the molecules, on another bond or on a capping group may be faster. Most of that search ran on a quicker network that we taught to copy the potential, which then refined the lowest. All structures are closed shells, so no path by way of radicals, or of the solid's own electrons and holes, was searched.", "structures_and_vibrations": "B3LYP-D4 in PySCF, in a C-PCM continuum of water with SMD's radii (but at least 2 Å for metals), then converged the lowest candidates, followed each saddle downhill to both its ends by relaxations in short steps, and gave the vibrations, by differences of its forces. Its basis is def2-SVP on H to F, and def2-TZVP on heavier atoms without the main groups' f functions, with diffuse functions on N, chalcogens and halogens. Every structure, vibration and energy here is from DFT or beyond. ", "energies": "Final energies are single points by PySCF, in the def2-TZVPD basis with density fitting, in SMD's continuum of water at 25 °C, with SMD18's radii for Br and I and at least 2 Å for each metal. Elements past Kr have def2's scalar-relativistic core potentials, and there is no other relativity, no spin–orbit coupling and no counterpoise correction. The second continuum is C-PCM, with 1.2 times the van der Waals radii (1.32 Å for H, and at least 2.4 Å for metals) and no surface tensions. The values in a vacuum are on the same structures. There most ions with two or more negative charges don't bind their last electrons, which only the basis holds in. CCSD(T) is a composite estimate of its basis limit in a vacuum, with ωB97M-V's solvation energy added: Hartree–Fock in quadruple zeta, MP2's correlation extrapolated from triple and quadruple zeta (both by PySCF), and Psi4's DLPNO-CCSD(T) less its local MP2 in triple zeta, with its normal cut-offs, but for a tight one on pairs and looser ones on triples. The bases are jun-cc-pV(n+d)Z for H, B to F and Al to Cl, cc-pwCVnZ for the d block, and aug-cc-pwCVnZ less its highest diffuse shell for the heavier p block, with core potentials from Cu on. The d block's outer cores and the heavier p block's d shells are correlated, and other cores are frozen. On 14 small reactions of ours, the local approximation was 0.014 eV (0.6% of their mean size) from canonical CCSD(T) on average, and at most 0.04 eV (3%), and bound every complex a little too weakly.", "charges_and_bond_orders": "Charges, Wiberg's bond orders (both in intrinsic atomic orbitals) and frontier levels are ωB97M-V's in SMD. Atoms are numbered by their lines in that point's own structure, and angles are in degrees.", "free_energies": "A free energy adds to each method's energy the zero-point and thermal terms of a rigid rotor and harmonic oscillator, with Grimme's free-rotor entropy for soft modes, at 1 mol/L. Each state is the lowest arrangement that was found for it, with no symmetry number or entropy of conformers, so values are for one bond. Changes of conformer and of hydrogen bonds, the moves of protons away from an intermediate's centre or within the reactants' and products' complexes, and a metal's uptake of water are all taken to be fast.", "barriers_and_rates": "The barrier is the largest rise in free energy along the path, from the separate reactants, their complex, or any intermediate that is reached before that rise's top. B3LYP-D4, with estimated thermal terms, judges which minima off the path are so reached. But where such a minimum seemed deep enough to raise the barrier, and its way in lay within about 30 kJ/mol of that top, ωB97M-V at 25 °C settles it for all methods. Every method's barrier is along the path that is lowest by ωB97M-V, which needn't be its own lowest. Rates are Eyring's, with no tunnelling or recrossing. The continuum is that of pure water at 25 °C at every temperature, which is a rough stand-in for a hot or concentrated bath, and its own entropy is counted in the energy. Bringing molecules together costs a gas's entropy here, so a barrier from the separate reactants probably grows too fast with temperature, by roughly 15 kJ/mol in 100 K, and these rates give no reliable activation energy."}, "known_errors": "These calculations missed their check against measurements, in every method. On 31 measured rates of molecules in water, ωB97M-V's barriers are 13 kJ/mol (17%) off on average, which is over a hundredfold in rate. It orders 49 of 53 clearly different pairs of molecules' rates rightly, but its differences are about as far off as the measured ones are large. Against 19 etch rates of Si, Ge and their compounds, each taken as one site's barrier, it's 27 kJ/mol (30%) off, and orders only 16 of 21 clear pairs rightly, so it doesn't predict selectivities. Its 22 activation energies are 30 kJ/mol (51%) too low on average. No molecule tested an oxidation, fluoride's attack on Si, or any bond of Si or Ge but Si–O, and nothing tested HfO₂, ZrO₂, a low-k film or any III–V compound but AlN. For Si–O bonds, ωB97M-V's barriers are 13 kJ/mol (19%) too high on average for four methylsiloxanes with H₃O⁺ and OH⁻, but 30 (30%) too low against six etch rates of silica. Water's own path also runs in such a bath, so a barrier above water's doesn't mean that this etchant slows the step. In our own tests, three new searches in place of the one, with an earlier and less thorough way of following them up, moved 102 barriers by 4 kJ/mol (6%) on average, 13 of them by over 10, and by at most 26. Converging and vibrating the structures again in a triple-zeta basis on every atom moved 21 smaller cases' barriers by 1.2 kJ/mol (1.4%) on average, and by at most 4. The forces leave out the grid's response. Adding it, on a finer grid, moved 34 structures' free energies by 0.3 kJ/mol on average (0.4% of a typical barrier), and by at most 3.", "separate_reactants": {"about": "The zero of every level is the cluster alone at 1 mol/L, and the etchant together with its waters at 1 mol/L, each in the continuum. That leaves out the coming together of C₄H₁₂N⁺ and OH⁻ from a dilute bath, whose free energy is +6 kJ/mol by ωB97M-V at 1 mol/L, from three waters round each.", "cluster": {"centre": "Si2", "centre's_charge": 1.73, "centre's_neighbours": [{"atoms": "Si2–O6", "group": "O(Si), which leaves", "length_ang": 1.654, "bond_order": 0.71, "charge": -1.01, "hydrogen_bonds_accepted": 0}, {"atoms": "Si2–C1", "group": "CH₃", "length_ang": 1.85, "bond_order": 0.82, "charge": -0.93, "angle_from_the_leaving_atom": 108}, {"atoms": "Si2–C3", "group": "CH₃", "length_ang": 1.85, "bond_order": 0.82, "charge": -0.93, "angle_from_the_leaving_atom": 110}, {"atoms": "Si2–O4", "group": "O(Si)", "length_ang": 1.654, "bond_order": 0.71, "charge": -1.01, "hydrogen_bonds_accepted": 0, "angle_from_the_leaving_atom": 107}], "highest_filled_eV": -10.277, "lowest_empty_eV": 0.916}, "etchant_with_its_waters": {"molecules": "C₄H₁₂N⁺ + OH⁻ + 3 H₂O", "highest_filled_eV": -9.823}}, "mechanism": "associative: the centre takes a new group, and the bond breaks afterwards", "lowest_path_found": [{"point": "the reactants' complex", "molecules": "Si₃C₂H₁₂O₂ + C₄H₁₂N⁺ + OH⁻ + 3 H₂O", "free_energy_at_25_C_kJ_per_mol": {"ωB97M-V": 27.1, "PBE0-D3(BJ)": 27.4, "r²SCAN-D4": 27.7, "LC-ωPBE-D3(BJ)": 27.4, "ωB97M-V in C-PCM": 34.2}, "energy_without_thermal_terms_by_ωB97M-V_kJ_per_mol": -39.0, "centre": "Si2", "centre's_charge": 1.71, "centre's_neighbours": [{"atoms": "Si2–O6", "group": "O(Si), which leaves", "length_ang": 1.662, "bond_order": 0.7, "charge": -1.0, "hydrogen_bonds_accepted": 1}, {"atoms": "Si2–C1", "group": "CH₃", "length_ang": 1.853, "bond_order": 0.82, "charge": -0.93, "angle_from_the_leaving_atom": 109}, {"atoms": "Si2–C3", "group": "CH₃", "length_ang": 1.845, "bond_order": 0.84, "charge": -0.91, "angle_from_the_leaving_atom": 109}, {"atoms": "Si2–O4", "group": "O(Si)", "length_ang": 1.66, "bond_order": 0.71, "charge": -0.99, "hydrogen_bonds_accepted": 1, "angle_from_the_leaving_atom": 107}]}, {"point": "saddle 1", "what": "Between the two ends of its descents, Si2–O16 forms.", "unstable_mode_per_cm": "108i", "that_mode_mostly_changes": ["Si2–O16"], "free_energy_at_25_C_kJ_per_mol": {"ωB97M-V": 57.3, "PBE0-D3(BJ)": 64.2, "r²SCAN-D4": 60.2, "LC-ωPBE-D3(BJ)": 63.6, "ωB97M-V in C-PCM": 53.2}, "energy_without_thermal_terms_by_ωB97M-V_kJ_per_mol": -15.9, "centre": "Si2", "centre's_charge": 1.66, "centre's_neighbours": [{"atoms": "Si2–O6", "group": "O(Si), which leaves", "length_ang": 1.669, "bond_order": 0.69, "charge": -1.0, "hydrogen_bonds_accepted": 0}, {"atoms": "Si2–C1", "group": "CH₃", "length_ang": 1.871, "bond_order": 0.81, "charge": -0.89, "angle_from_the_leaving_atom": 114}, {"atoms": "Si2–C3", "group": "CH₃", "length_ang": 1.866, "bond_order": 0.82, "charge": -0.89, "angle_from_the_leaving_atom": 117}, {"atoms": "Si2–O4", "group": "O(Si)", "length_ang": 1.715, "bond_order": 0.62, "charge": -1.03, "hydrogen_bonds_accepted": 0, "angle_from_the_leaving_atom": 97}, {"atoms": "Si2–O16", "group": "OH", "length_ang": 2.452, "bond_order": 0.17, "charge": -0.89, "hydrogen_bonds_accepted": 2, "angle_from_the_leaving_atom": 82}]}, {"point": "intermediate 1", "what": "an adduct", "molecules": "Si₃C₂H₁₃O₃⁻ + C₄H₁₂N⁺ + 3 H₂O", "free_energy_at_25_C_kJ_per_mol": {"ωB97M-V": 32.8, "PBE0-D3(BJ)": 43.3, "r²SCAN-D4": 39.1, "LC-ωPBE-D3(BJ)": 39.7, "ωB97M-V in C-PCM": 34.2}, "energy_without_thermal_terms_by_ωB97M-V_kJ_per_mol": -43.8, "centre": "Si2", "centre's_charge": 1.64, "centre's_neighbours": [{"atoms": "Si2–O6", "group": "O(Si), which leaves", "length_ang": 1.898, "bond_order": 0.43, "charge": -1.02, "hydrogen_bonds_accepted": 1}, {"atoms": "Si2–C1", "group": "CH₃", "length_ang": 1.887, "bond_order": 0.79, "charge": -0.89, "angle_from_the_leaving_atom": 90}, {"atoms": "Si2–C3", "group": "CH₃", "length_ang": 1.885, "bond_order": 0.79, "charge": -0.89, "angle_from_the_leaving_atom": 92}, {"atoms": "Si2–O4", "group": "O(Si)", "length_ang": 1.835, "bond_order": 0.48, "charge": -1.01, "hydrogen_bonds_accepted": 1, "angle_from_the_leaving_atom": 172}, {"atoms": "Si2–O14", "group": "OH", "length_ang": 1.714, "bond_order": 0.68, "charge": -0.86, "hydrogen_bonds_accepted": 1, "angle_from_the_leaving_atom": 85}], "imaginary_modes_counted_as_real_per_cm": ["24i"]}, {"point": "saddle 2", "what": "Between the two ends of its descents, Si2–O6 breaks.", "unstable_mode_per_cm": "134i", "that_mode_mostly_changes": ["Si2–O6"], "free_energy_at_25_C_kJ_per_mol": {"ωB97M-V": 44.8, "PBE0-D3(BJ)": 53.9, "r²SCAN-D4": 50.5, "LC-ωPBE-D3(BJ)": 52.8, "ωB97M-V in C-PCM": 46.0}, "energy_without_thermal_terms_by_ωB97M-V_kJ_per_mol": -30.7, "centre": "Si2", "centre's_charge": 1.66, "centre's_neighbours": [{"atoms": "Si2–O6", "group": "O(Si), which leaves", "length_ang": 2.322, "bond_order": 0.21, "charge": -1.05, "hydrogen_bonds_accepted": 1}, {"atoms": "Si2–C1", "group": "CH₃", "length_ang": 1.868, "bond_order": 0.81, "charge": -0.89, "angle_from_the_leaving_atom": 86}, {"atoms": "Si2–C3", "group": "CH₃", "length_ang": 1.87, "bond_order": 0.81, "charge": -0.89, "angle_from_the_leaving_atom": 84}, {"atoms": "Si2–O4", "group": "O(Si)", "length_ang": 1.738, "bond_order": 0.59, "charge": -1.01, "hydrogen_bonds_accepted": 1, "angle_from_the_leaving_atom": 170}, {"atoms": "Si2–O16", "group": "OH", "length_ang": 1.686, "bond_order": 0.7, "charge": -0.87, "hydrogen_bonds_accepted": 1, "angle_from_the_leaving_atom": 77}]}, {"point": "the products' complex", "molecules": "Si₂C₂H₁₀O₂ + C₄H₁₂N⁺ + SiH₃O⁻ + 3 H₂O", "free_energy_at_25_C_kJ_per_mol": {"ωB97M-V": -6.6, "PBE0-D3(BJ)": -7.9, "r²SCAN-D4": -8.6, "LC-ωPBE-D3(BJ)": -5.2, "ωB97M-V in C-PCM": -12.4}, "energy_without_thermal_terms_by_ωB97M-V_kJ_per_mol": -74.5, "centre": "Si2", "centre's_charge": 1.71, "centre's_neighbours": [{"atoms": "Si2–O6", "group": "O(Si), which leaves", "length_ang": 3.691, "bond_order": 0, "charge": -1.03, "hydrogen_bonds_accepted": 3}, {"atoms": "Si2–C1", "group": "CH₃", "length_ang": 1.854, "bond_order": 0.82, "charge": -0.92}, {"atoms": "Si2–C3", "group": "CH₃", "length_ang": 1.859, "bond_order": 0.8, "charge": -0.93}, {"atoms": "Si2–O4", "group": "O(Si)", "length_ang": 1.657, "bond_order": 0.7, "charge": -1.01, "hydrogen_bonds_accepted": 0}, {"atoms": "Si2–O8", "group": "OH", "length_ang": 1.644, "bond_order": 0.78, "charge": -0.91, "hydrogen_bonds_accepted": 1}]}], "barrier": {"at_25_C_kJ_per_mol": {"ωB97M-V": 57.3, "PBE0-D3(BJ)": 64.2, "r²SCAN-D4": 60.2, "LC-ωPBE-D3(BJ)": 63.6, "ωB97M-V in C-PCM": 53.2}, "range_over_the_methods_kJ_per_mol": 11.0, "that_range_as_percent_of_ωB97M-V's_barrier": 19, "by_ωB97M-V_it_runs": "from the separate reactants to saddle 1", "its_parts_by_ωB97M-V_kJ_per_mol": {"energy_in_a_vacuum": -49.5, "the_continuum": 33.5, "zero_point_energy": 12.2, "thermal_enthalpy": -3.0, "minus_T_times_entropy": 64.0}, "the_same_rise_by_the_structures'_B3LYP-D4_kJ_per_mol": 69.5}, "rates": [{"celsius": 25, "barrier_by_ωB97M-V_kJ_per_mol": 57.3, "log10_of_the_rate_per_second_with_1_mol_per_L_of_etchant_with_its_parts_together": {"ωB97M-V": 2.7, "PBE0-D3(BJ)": 1.5, "r²SCAN-D4": 2.3, "LC-ωPBE-D3(BJ)": 1.6, "ωB97M-V in C-PCM": 3.5}}, {"celsius": 80, "barrier_by_ωB97M-V_kJ_per_mol": 69.0, "log10_of_the_rate_per_second_with_1_mol_per_L_of_etchant_with_its_parts_together": {"ωB97M-V": 2.7, "PBE0-D3(BJ)": 1.6, "r²SCAN-D4": 2.2, "LC-ωPBE-D3(BJ)": 1.7, "ωB97M-V in C-PCM": 3.3}}], "net_reaction": {"about": "That bond's reaction with the neutral reagent, between separate molecules in the continuum with no explicit water, each at 1 mol/L but for water, which is pure. Against eight measured equilibria, ωB97M-V's net reactions are 28 kJ/mol (109%) too favourable for the four in which HF replaces a borate's OH, and 6 (47%) off on average for the rest.", "smiles": "C[Si](C)(O[SiH3])O[SiH3] + O >> C[Si](C)(O)O[SiH3] + O[SiH3]", "free_energy_at_25_C_kJ_per_mol": {"ωB97M-V": 7.5, "PBE0-D3(BJ)": 8.8, "r²SCAN-D4": 7.0, "LC-ωPBE-D3(BJ)": 10.7, "CCSD(T)": 9.5, "ωB97M-V in C-PCM": 7.9}, "energy_without_thermal_terms_by_ωB97M-V_kJ_per_mol": 20.8}, "starts_in_the_search": 8875, "series": ["Si–OSiH₃, with OSiH₃ or CH₃ on the centre, in which what changes is the number of CH₃ groups on the centre", "Si(OSiH₃)(CH₃)₂–OSiH₃ with each etchant"], "structures_ang": {"the separate cluster": ["C -1.572 1.628 0.412", "Si -0.654 0.031 0.231", "C -1.641 -1.465 0.690", "O -0.152 -0.156 -1.334", "Si 0.835 0.438 -2.504", "O 0.704 0.120 1.170", "Si 2.152 -0.590 1.481", "H -1.893 1.777 1.455", "H -0.937 2.481 0.121", "H -2.470 1.632 -0.228", "H -1.970 -1.404 1.740", "H -1.042 -2.383 0.568", "H -2.537 -1.551 0.054", "H 1.869 1.322 -1.912", "H 0.035 1.211 -3.486", "H 1.493 -0.697 -3.194", "H 2.874 -0.858 0.212", "H 1.954 -1.871 2.204", "H 2.950 0.334 2.321"], "the reactants' complex": ["C 1.433 -0.587 -4.011", "Si 0.992 -0.894 -2.238", "C 1.547 -2.526 -1.581", "O 1.655 0.303 -1.296", "Si 2.123 1.883 -1.406", "O -0.657 -0.787 -2.066", "Si -1.950 -0.088 -2.822", "O 0.229 -2.333 2.027", "C -1.176 1.112 0.639", "N -1.188 1.876 1.928", "C -2.349 2.822 1.940", "C -1.311 0.915 3.073", "C 0.090 2.649 2.061", "O 2.132 -0.607 1.492", "O 1.390 -4.637 1.662", "O -1.654 -2.426 0.203", "H 2.526 -0.623 -4.151", "H 1.078 0.401 -4.349", "H 0.979 -1.353 -4.661", "H 1.094 -3.344 -2.163", "H 2.642 -2.613 -1.654", "H 1.259 -2.651 -0.527", "H 3.077 2.052 -2.530", "H 2.777 2.245 -0.130", "H 0.944 2.752 -1.631", "H -3.154 -0.391 -2.018", "H -2.101 -0.643 -4.188", "H -1.757 1.380 -2.907", "H -0.131 -2.216 2.918", "H -0.324 0.426 0.649", "H -1.083 1.827 -0.186", "H -2.113 0.551 0.559", "H -2.242 3.514 1.096", "H -3.273 2.241 1.843", "H -2.341 3.372 2.889", "H -1.320 1.488 4.008", "H -2.247 0.356 2.957", "H -0.455 0.233 3.047", "H 0.926 1.941 2.043", "H 0.069 3.196 3.011", "H 0.163 3.346 1.218", "H 1.952 -0.319 0.582", "H 1.385 -1.256 1.712", "H 1.685 -4.594 0.741", "H 0.932 -3.741 1.825", "H -0.940 -2.372 0.920", "H -1.315 -1.880 -0.526"], "saddle 1": ["C 0.436 -0.808 3.519", "Si 0.032 -0.681 1.697", "C 0.985 -1.667 0.431", "O -1.474 -1.499 1.622", "Si -3.007 -1.084 1.995", "O -0.533 0.817 1.223", "Si -0.127 2.399 1.306", "O 4.793 -1.009 -0.444", "C -0.258 0.641 -2.382", "N -1.702 0.279 -2.562", "C -2.050 0.328 -4.019", "C -2.558 1.252 -1.809", "C -1.942 -1.105 -2.037", "O 3.132 1.231 -0.574", "O 3.981 -1.247 2.226", "O 2.175 0.511 1.697", "H -0.375 -1.306 4.074", "H 0.592 0.189 3.959", "H 1.363 -1.382 3.673", "H 0.339 -2.415 -0.050", "H 1.405 -1.017 -0.348", "H 1.826 -2.191 0.909", "H -3.802 -2.325 2.183", "H -3.075 -0.288 3.251", "H -3.643 -0.287 0.914", "H 0.749 2.818 0.188", "H -1.396 3.167 1.193", "H 0.507 2.758 2.598", "H 4.233 -0.219 -0.627", "H 0.354 -0.082 -2.932", "H -0.102 1.653 -2.773", "H -0.022 0.604 -1.314", "H -3.108 0.065 -4.134", "H -1.417 -0.391 -4.552", "H -1.866 1.345 -4.386", "H -2.365 2.259 -2.198", "H -2.294 1.193 -0.747", "H -3.609 0.978 -1.955", "H -1.698 -1.121 -0.969", "H -1.298 -1.802 -2.586", "H -2.998 -1.356 -2.190", "H 2.714 0.994 0.337", "H 2.401 1.187 -1.207", "H 4.601 -1.187 0.505", "H 4.611 -0.828 2.830", "H 3.252 -0.537 2.058", "H 2.236 1.165 2.406"], "intermediate 1": ["C -1.280 -0.030 -3.405", "Si -0.427 -0.617 -1.827", "C 1.380 -1.149 -1.886", "O -1.024 -2.345 -1.986", "Si -2.502 -2.949 -2.305", "O 0.058 1.177 -1.440", "Si 1.316 2.131 -1.810", "O 0.359 -4.172 -0.543", "C 0.501 2.487 1.930", "N 0.863 1.293 2.760", "C -0.388 0.641 3.268", "C 1.706 1.728 3.920", "C 1.632 0.315 1.923", "O -1.261 -0.567 -0.330", "O -0.769 -2.568 1.507", "O -2.167 2.679 -0.957", "H -2.211 0.503 -3.144", "H -0.644 0.690 -3.943", "H -1.540 -0.843 -4.099", "H 1.962 -0.501 -2.562", "H 1.512 -2.185 -2.228", "H 1.834 -1.058 -0.886", "H -2.747 -4.155 -1.468", "H -2.630 -3.366 -3.731", "H -3.592 -1.973 -2.032", "H 1.689 2.057 -3.253", "H 0.965 3.547 -1.512", "H 2.541 1.807 -1.028", "H -0.082 -3.500 -1.128", "H -0.109 2.151 1.085", "H -0.064 3.188 2.555", "H 1.425 2.954 1.571", "H -0.994 0.333 2.409", "H -0.106 -0.232 3.868", "H -0.934 1.368 3.881", "H 2.615 2.201 3.531", "H 1.961 0.844 4.517", "H 1.130 2.442 4.521", "H 2.539 0.809 1.557", "H 1.003 0.005 1.083", "H 1.889 -0.549 2.546", "H -1.140 0.289 0.103", "H 1.307 -4.009 -0.650", "H -0.968 -1.834 0.879", "H -0.328 -3.228 0.934", "H -1.368 2.125 -1.149", "H -2.911 2.066 -1.046"], "saddle 2": ["C 1.748 1.424 1.245", "Si 2.036 0.430 -0.309", "C 2.892 1.245 -1.758", "O 3.298 -0.621 0.261", "Si 4.365 -1.621 -0.479", "O 0.153 1.509 -1.136", "Si -0.345 3.016 -0.890", "O 0.664 -2.793 1.306", "C -1.932 -0.008 1.271", "N -3.124 -0.518 0.516", "C -3.923 0.642 0.003", "C -3.976 -1.349 1.428", "C -2.668 -1.356 -0.640", "O 2.761 -1.577 2.811", "O -0.284 0.575 -3.571", "O 0.977 -0.840 -0.640", "H 0.768 1.187 1.686", "H 1.763 2.504 1.031", "H 2.525 1.221 1.999", "H 2.603 2.301 -1.851", "H 3.989 1.194 -1.662", "H 2.609 0.741 -2.696", "H 3.832 -2.129 -1.770", "H 5.647 -0.919 -0.751", "H 4.639 -2.772 0.417", "H -1.335 3.453 -1.925", "H -1.021 3.219 0.430", "H 0.764 4.023 -0.932", "H 1.327 -2.476 1.952", "H -1.309 0.575 0.586", "H -1.370 -0.868 1.653", "H -2.289 0.617 2.098", "H -4.785 0.253 -0.552", "H -3.284 1.240 -0.656", "H -4.257 1.241 0.858", "H -4.295 -0.724 2.271", "H -4.846 -1.706 0.864", "H -3.377 -2.195 1.785", "H -2.089 -0.723 -1.322", "H -2.047 -2.173 -0.255", "H -3.552 -1.753 -1.152", "H 2.998 -1.154 1.953", "H 2.439 -0.848 3.362", "H -0.104 0.943 -2.653", "H 0.547 0.149 -3.826", "H 0.140 -0.451 -0.941", "H 0.730 -2.129 0.582"], "the products' complex": ["C 1.563 3.011 -0.054", "Si 1.946 1.207 -0.248", "C 3.698 0.880 -0.777", "O 1.700 0.456 1.209", "Si 2.257 -0.386 2.493", "O 0.606 -1.939 -1.638", "Si 1.225 -3.025 -0.620", "O 0.870 0.586 -1.324", "C -2.407 1.275 0.270", "N -2.250 0.424 1.494", "C -1.553 -0.852 1.126", "C -3.599 0.111 2.065", "C -1.436 1.165 2.513", "O 1.368 -1.592 -4.172", "O -1.895 -1.706 -2.441", "O -1.196 0.943 -3.140", "H 2.243 3.479 0.676", "H 1.673 3.541 -1.014", "H 0.529 3.152 0.300", "H 4.415 1.265 -0.034", "H 3.874 -0.202 -0.895", "H 3.910 1.368 -1.743", "H 3.644 -0.860 2.259", "H 1.375 -1.551 2.742", "H 2.245 0.486 3.695", "H 1.653 -4.280 -1.312", "H 0.257 -3.439 0.442", "H 2.433 -2.508 0.096", "H 0.795 -0.429 -1.418", "H -3.006 0.722 -0.463", "H -2.911 2.205 0.555", "H -1.412 1.484 -0.137", "H -2.161 -1.377 0.382", "H -0.574 -0.601 0.710", "H -1.440 -1.460 2.031", "H -3.463 -0.509 2.959", "H -4.095 1.054 2.325", "H -4.180 -0.431 1.309", "H -0.458 1.392 2.075", "H -1.319 0.525 3.396", "H -1.965 2.088 2.776", "H 0.877 -0.797 -4.426", "H 1.106 -1.747 -3.221", "H -1.995 -2.289 -3.207", "H -0.956 -1.864 -2.115", "H -0.441 0.986 -2.513", "H -1.548 0.039 -2.984"]}, "run_times": ["search by a learned potential (OrbMol-v2) plus a model of solvation (47 atoms): 2,124 s on 32 vCPUs (AMD EPYC).", "convergence of saddles, with the descents to their ends, by B3LYP-D4 in C-PCM water, in PySCF, 2 runs (47 atoms): 1,904 to 4,900 s each on 16 vCPUs (AMD EPYC).", "relaxation of the lowest candidates by B3LYP-D4 in C-PCM water, in PySCF, 3 runs (47 atoms): 1,235 to 3,309 s each on 16 vCPUs (AMD EPYC).", "vibrations by B3LYP-D4 in C-PCM water, in PySCF, 10 runs (47 atoms): 1,226 to 2,609 s each on 32 vCPUs (AMD EPYC, Intel Xeon).", "search by a learned potential (OrbMol-v2) plus a model of solvation, 3 runs (16 to 28 atoms): 130 to 2,044 s each on 16 vCPUs (AMD EPYC, Intel Xeon).", "relaxation of the lowest candidates by B3LYP-D4 in C-PCM water, in PySCF, 2 runs (19 to 28 atoms): 190 to 419 s each on 8 vCPUs (AMD EPYC, Intel Xeon).", "vibrations by B3LYP-D4 in C-PCM water, in PySCF, 3 runs (16 to 28 atoms): 156 to 659 s each on 16 vCPUs (AMD EPYC, Intel Xeon).", "search by a learned potential (OrbMol-v2) plus a model of solvation, 2 runs (3 to 6 atoms): 10 to 18 s each on 4 vCPUs (AMD EPYC).", "relaxation of the lowest candidates by B3LYP-D4 in C-PCM water, in PySCF, 3 runs (3 to 16 atoms): 17 to 162 s each on 4 vCPUs (AMD EPYC).", "vibrations by B3LYP-D4 in C-PCM water, in PySCF, 2 runs (3 to 6 atoms): 7 to 21 s each on 4 vCPUs (AMD EPYC).", "def2-TZVPD single points in PySCF, in four functionals in SMD water, and in ωB97M-V also in C-PCM and a vacuum, 5 runs (47 atoms): 1,037 to 1,565 s each on 16 vCPUs (AMD EPYC, Intel Xeon).", "def2-TZVPD single points in PySCF, in four functionals in SMD water, and in ωB97M-V also in C-PCM and a vacuum, 5 runs (3 to 28 atoms): 18 to 758 s each on 4 vCPUs (AMD EPYC)."]}